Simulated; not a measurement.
{"title": "On bare bixbyite Y₂O₃(111), one Y atom takes 3 Cl and then 1 THF", "sort": "ligand addition", "process": "A model of a step in thermal atomic layer etching. Materials and reagents are varied systematically, so this pair needn't be a known or workable etch.", "surface": "bare bixbyite Y₂O₃(111). The reacting atom is one of the top Y atoms, chosen for its low coordination. It starts with 5 O as neighbours.", "notation": "Each energy is that of its equation's right side less the left, so it's negative where energy is released. What isn't in square brackets is a gas. THF is tetrahydrofuran.", "series": [{"series": "On oxides, a metal atom takes 3 Cl and then 1 THF", "what_changes": "the surface", "here": "bare bixbyite Y₂O₃(111)"}, {"series": "On the (111) face of a bixbyite oxide, a metal atom takes 3 Cl and then 1 THF", "what_changes": "the compound", "here": "Y₂O₃"}, {"series": "On bare bixbyite Y₂O₃(111), one Y atom takes 3 Cl and then 1 of a neutral base", "what_changes": "the ligand", "here": "THF"}, {"series": "On bare bixbyite Y₂O₃(111), one Y atom takes 3 Cl and then one THF after another", "what_changes": "their number", "here": 1}], "method": {"slab": "The slab was cut from the bulk crystal, with 3 trilayers, of which the lowest is held. Its back is bare and relaxed. For this record DFT relaxed all but the 40 held atoms of the slab's 120 (Y₄₈O₇₂), in a periodic cell of 14.97 by 14.97 Å at 120° (1.94 nm²) that is 27.5 Å high.", "dft": "Plane-wave PAW DFT in our DFT code, with a cutoff of 570 eV (around which the plane waves fade out), the Γ point alone, Gaussian smearing of 0.02 eV and a dipole correction. Each gas is one molecule in a box, at the same cutoff. Structures were converged on r²SCAN+rVV10's own forces, to 0.03 eV/Å unless a doubt says otherwise, by our optimiser, in which a learned potential only chooses the next point. Each energy is then a single point with a search for lower electronic states, magnetic ones included. The values in HSE06-D3(BJ), rev-vdW-DF2, RPBE and ωB97M-V are such single points on r²SCAN+rVV10's structures, and not those methods' own minima or saddles. RPBE has no dispersion term, so can put a state that dispersion binds, as it does a large adsorbed molecule, far too high.", "search": "Each changed surface was searched with the potential PET-MAD-S 1.6, learned from r²SCAN without spin, with D3(BJ) added, in 480 to 1104 relaxations from random starts, short hot dynamics, ligands placed anew, hops of anions and hops of protons. Only forms in which every ligand is whole and bonded to the reacting atom, and no other metal atom has moved by over 1.6 Å, were counted. Those counts include a deeper search, from new starts and with more moves of anions, for the surface with 3 Cl on its Y atom and 3 H on its O atoms, the surface with 3 Cl and 1 THF on its Y atom and 3 H on its O atoms and the surface without its Y atom and with 3 H in its place. Some of its starts had the Cl and OH where other ligands' searches had put them. The vacancy was also searched without the limit on moves, which gained 0.1 eV at most. Molecules' shapes and spins were searched with the learned potential OrbMol-v2. DFT relaxed the lowest one or few of each, and its own lowest is given. A lower form may exist.", "crystal": "The bulk crystal is Y₂O₃ in the space group Ia-3, relaxed in r²SCAN+rVV10, with a 3×3×3 mesh of k-points."}, "known_errors": ["This sort of step hasn't been checked against measurements on surfaces.", "A search with twice the effort and another seed led DFT to a form of one of the changed surfaces over 0.1 eV lower in 11 of 46 repeated cases (by up to 1.33 eV). Those repeats were made without any deeper search. On halides, slabs with 1.5 to 2.1 times the atoms changed 12 cases' energies by 0.076 eV on average (2.1% of their mean size), and by at most 0.22. VASP, on the same structures and where it found the same total moments, changed 26 cases' energies by 0.035 eV on average (1.3% of their mean size), and by at most 0.18. A finer k-mesh changed 24 cases' energies by 0.007 eV on average (0.2% of their mean size), and by at most 0.08.", "With two or more ligands on the atom, one search alone can miss a far lower form. ", "Molecules and crystals passed our check of the changes between like cases, against measured or tabulated enthalpies, which include the vibrations that these energies lack. r²SCAN+rVV10's mean errors, with their shares of the enthalpies' mean size, were 0.17 eV (5%) for 19 sublimations of halides, 0.10 eV (9%) for 13 gaseous dimers and adducts, 0.31 eV (33%) for 9 gas reactions that each exchange two to four F for Cl (half of it from InF₃ alone) and 0.33 eV (35%) for 4 reactions that form gaseous acetylacetonates. In the first two groups its values mostly lie above the enthalpies. On r²SCAN+rVV10's structures the four shares were 4, 8, 50 and 52% in HSE06-D3(BJ); 11, 10, 39 and 46% in rev-vdW-DF2; 43, 42, 41 and 53% in RPBE; 4, 5, 35 and 24% in ωB97M-V.", "Energies are electronic ones, extrapolated to no smearing, with no zero-point, thermal or entropy terms and no spin–orbit coupling. They hold for this slab and coverage, and the slab's size wasn't varied for this case.", "These are differences between minima. No barrier was calculated, nor any decomposition of the ligands, and each gas is the one written molecule, though some would condense or form larger ones."], "values": [{"quantity": "energy to take up the last ligand", "definition": "[the surface with 3 Cl on its Y atom and 3 H on its O atoms] + THF → [the surface with 3 Cl and 1 THF on its Y atom and 3 H on its O atoms]", "eV": {"r²SCAN+rVV10": -0.39, "HSE06-D3(BJ)": -0.35, "rev-vdW-DF2": -0.39, "RPBE": 0.01, "ωB97M-V": -0.57}, "agreement": "The 4 methods with dispersion agree on the sign, and span 0.22 eV, or 56% of r²SCAN+rVV10's value."}, {"quantity": "energy for the atom to leave with its ligands", "definition": "[the surface with 3 Cl and 1 THF on its Y atom and 3 H on its O atoms] → [the surface without its Y atom and with 3 H in its place] + YCl₃(THF)", "eV": {"r²SCAN+rVV10": 6.64, "HSE06-D3(BJ)": 6.75, "rev-vdW-DF2": 5.96, "RPBE": 3.76, "ωB97M-V": 7.06}, "agreement": "The 4 methods with dispersion agree on the sign, and span 1.10 eV, or 17% of r²SCAN+rVV10's value. RPBE, without dispersion, has the same sign as r²SCAN+rVV10."}, {"quantity": "energy of the whole removal from this site", "definition": "[the starting surface] + 3 HCl + THF → [the surface without its Y atom and with 3 H in its place] + YCl₃(THF)", "eV": {"r²SCAN+rVV10": -1.79, "HSE06-D3(BJ)": -1.73, "rev-vdW-DF2": -1.58, "RPBE": -1.82, "ωB97M-V": -1.67}, "agreement": "The 4 methods with dispersion agree on the sign, and span 0.21 eV, or 12% of r²SCAN+rVV10's value. RPBE, without dispersion, has the same sign as r²SCAN+rVV10."}, {"quantity": "energy of the whole removal from the bulk crystal", "definition": "[one Y atom's share of the bulk crystal] + 3 HCl + THF → YCl₃(THF) + 1.5 H₂O", "eV": {"r²SCAN+rVV10": -0.38, "HSE06-D3(BJ)": -0.33, "rev-vdW-DF2": -0.34, "RPBE": -0.94, "ωB97M-V": -0.29}, "agreement": "The 4 methods with dispersion agree on the sign, and span 0.09 eV, or 24% of r²SCAN+rVV10's value. RPBE, without dispersion, has the same sign as r²SCAN+rVV10."}], "notes": ["In the search for the surface with 3 Cl on its Y atom and 3 H on its O atoms, the learned potential met a form 0.67 eV below its own lowest, in which a ligand was no longer bonded to the reacting atom, and which DFT didn't calculate. That form was passed over, so the state may be metastable.", "With 3 Cl, 3 of the surface's own O have changed site. That state's energy includes this, on which the methods can differ much.", "In the search for the surface with 3 Cl and 1 THF on its Y atom and 3 H on its O atoms, the learned potential met a form 1.01 eV below its own lowest, in which a ligand was no longer bonded to the reacting atom, and which DFT didn't calculate. That form was passed over, so the state may be metastable.", "With 3 Cl and 1 THF, 1 Cl lies under the surface, and no way there was calculated. So that state's energy isn't that of binding on top.", "With 3 Cl and 1 THF, 2 of the surface's own O have changed site. That state's energy includes this, on which the methods can differ much."], "states": {"about": "All of these are r²SCAN+rVV10's, unless a key names another method. An atom's number is its place in the cell, and a bonded neighbour is any atom within about 1.3 times the sum of the covalent radii. A slab's gap and edges are those of the whole thin slab at its k-points, surface states and underside included, so they aren't the material's own. Where a molecule has no bound empty level, its LUMO is a state of its box. The dipole is the whole cell's, and is positive where its positive end is on top. Numbers differ from state to state. Positions are those of the reacting atom, its ligands and their bonded neighbours, or of the atoms around a vacancy, with the vacuum along +z.", "each": [{"state": "the starting surface", "formula": "Y₄₈O₇₂", "bonded_neighbours_Å": {"Y106": "O115 2.18, O80 2.20, O111 2.24, O109 2.24, O88 2.40"}, "bonds_that_tie_it_to_the_surface_Å": {"Y106": [2.18, 2.2, 2.24, 2.24, 2.4]}, "bader_charges_e": {"Y106": 2.19}, "gap_eV": {"r²SCAN+rVV10": 3.51, "HSE06-D3(BJ)": 4.38}, "band_edges_from_the_vacuum_eV": {"r²SCAN+rVV10": {"highest_filled": -5.7, "lowest_empty": -2.19}, "HSE06-D3(BJ)": {"highest_filled": -6.37, "lowest_empty": -1.99}}, "dipole_e_Å": 0.0, "positions_Å": "O80 9.28 3.36 11.06; O88 9.46 0.75 12.39; Y106 9.36 3.00 13.22; O109 7.29 2.23 13.59; O111 9.39 5.20 13.59; O115 11.37 2.33 13.72"}, {"state": "the surface with 3 Cl on its Y atom and 3 H on its O atoms", "formula": "Y₄₈H₃O₇₂Cl₃", "other_starts_relaxed_by_dft_lie_higher_by_eV": [0.62, 0.99, 1.55, 1.57, 1.78, 1.83], "bonded_neighbours_Å": {"Y106": "O109 2.10, O111 2.15, O88 2.21, Cl125 2.77, Cl121 2.79, Cl126 2.86", "H122": "O80 0.96", "H123": "O115 0.96", "H124": "O120 0.96"}, "bonds_that_tie_it_to_the_surface_Å": {"Y106": [2.1, 2.15, 2.21]}, "ligands'_bonds_to_metal_atoms_Å": ["Cl: Cl121–Y98 2.84, Cl121–Y103 2.80, Cl121–Y106 2.79", "Cl: Cl125–Y99 2.79, Cl125–Y106 2.77, Cl125–Y107 2.94", "Cl: Cl126–Y101 2.78, Cl126–Y104 2.82, Cl126–Y106 2.86"], "rise_from_its_starting_place_Å": -0.03, "bader_charges_e": {"Y106": 2.16, "Cl121": -0.8, "Cl125": -0.8, "Cl126": -0.8, "sum over the ligands": -2.4}, "gap_eV": {"r²SCAN+rVV10": 3.58, "HSE06-D3(BJ)": 4.45}, "dipole_e_Å": 0.04}, {"state": "the surface with 3 Cl and 1 THF on its Y atom and 3 H on its O atoms", "formula": "Y₄₈C₄H₁₁O₇₃Cl₃", "other_starts_relaxed_by_dft_lie_higher_by_eV": [0.0, 1.48, 1.48, 1.68, 1.86, 1.98], "bonded_neighbours_Å": {"Y106": "O115 2.15, O111 2.19, O88 2.27, O124 2.36, Cl121 2.70, Cl139 2.93, Cl137 3.16", "H122": "O80 0.96", "H123": "O119 0.96", "H138": "O112 0.96"}, "bonds_that_tie_it_to_the_surface_Å": {"Y106": [2.15, 2.19, 2.27]}, "ligands'_bonds_to_metal_atoms_Å": ["Cl: Cl121–Y53 2.74, Cl121–Y60 2.74, Cl121–Y68 3.13, Cl121–Y106 2.70", "THF: O124–Y106 2.36", "Cl: Cl137–Y99 2.85, Cl137–Y103 2.92, Cl137–Y106 3.16", "Cl: Cl139–Y101 2.95, Cl139–Y104 2.79, Cl139–Y106 2.93"], "rise_from_its_starting_place_Å": 0.8, "bader_charges_e": {"Y106": 2.2, "Cl121": -0.82, "O124": -1.13, "Cl137": -0.82, "Cl139": -0.81, "sum over the ligands": -2.42}, "gap_eV": {"r²SCAN+rVV10": 3.57, "HSE06-D3(BJ)": 4.42}, "band_edges_from_the_vacuum_eV": {"r²SCAN+rVV10": {"highest_filled": -5.28, "lowest_empty": -1.72}, "HSE06-D3(BJ)": {"highest_filled": -5.97, "lowest_empty": -1.55}}, "dipole_e_Å": 0.41, "positions_Å": "Y53 11.16 4.28 9.75; Y60 7.34 4.38 9.90; Y68 9.10 1.09 10.26; O80 11.22 8.77 14.34; O88 9.51 0.85 12.39; Y99 7.40 -0.12 13.10; Y101 11.41 6.69 13.12; Y103 11.57 0.05 13.25; Y104 7.51 6.64 13.20; Y106 9.36 2.43 14.02; O111 7.22 2.05 13.73; O112 16.78 5.21 14.36; O115 11.49 2.16 14.00; O119 14.91 2.03 14.26; Cl121 9.31 3.85 11.73; H122 11.32 8.80 15.30; H123 14.69 1.95 15.19; O124 9.10 2.42 16.37; C125 7.85 2.13 17.04; C126 8.22 1.94 18.50; C127 9.62 1.35 18.40; C128 10.22 2.15 17.26; H129 7.42 1.23 16.60; H130 7.17 2.97 16.85; H131 8.25 2.91 19.01; H132 7.51 1.30 19.02; H133 10.20 1.44 19.31; H134 9.57 0.29 18.12; H135 10.98 1.62 16.68; H136 10.62 3.11 17.59; Cl137 9.39 -0.54 15.10; H138 16.69 5.32 15.31; Cl139 9.39 5.27 14.75"}, {"state": "THF", "formula": "C₄H₈O", "bader_charges_e": {"O1": -1.09}}, {"state": "the surface without its Y atom and with 3 H in its place", "formula": "Y₄₇H₃O₇₂", "other_starts_relaxed_by_dft_lie_higher_by_eV": [0.07, 0.17], "bonded_neighbours_Å": {"H120": "O108 0.97", "H121": "O110 0.96", "H122": "O114 0.96", "O80": "Y60 2.18, Y53 2.19, Y68 2.25", "O108": "H120 0.97, Y106 2.28, Y99 2.29", "O88": "Y99 2.20, Y68 2.22, Y103 2.22", "O114": "H122 0.96, Y103 2.25, Y98 2.29", "O110": "H121 0.96, Y104 2.28, Y101 2.30"}, "gap_eV": {"r²SCAN+rVV10": 3.47, "HSE06-D3(BJ)": 4.33}, "dipole_e_Å": 0.17, "positions_Å": "O80 9.27 3.40 10.96; O88 9.50 0.53 12.39; O108 7.21 2.18 13.59; O110 9.44 5.61 14.13; O114 11.70 2.14 14.16; H120 8.04 2.54 13.25; H121 9.41 4.77 14.59; H122 11.26 2.61 14.87"}, {"state": "YCl₃(THF)", "formula": "YC₄H₈OCl₃", "bonded_neighbours_Å": {"Y1": "O5 2.26, Cl4 2.47, Cl3 2.47, Cl2 2.47"}, "bader_charges_e": {"Y1": 2.15, "Cl2": -0.74, "Cl3": -0.74, "Cl4": -0.74, "O5": -1.14}, "homo_lumo_gap_eV": {"r²SCAN+rVV10": 6.0, "HSE06-D3(BJ)": 6.86}, "positions_Å": "Y1 8.03 8.55 10.18; Cl2 8.24 6.57 11.66; Cl3 8.69 10.77 11.03; Cl4 6.34 8.54 8.38; O5 9.88 8.17 8.95; C6 10.37 9.18 7.99; C7 11.44 8.46 7.20; C8 12.01 7.48 8.22; C9 10.75 6.99 8.92; H10 9.51 9.51 7.40; H11 10.76 10.01 8.58; H12 12.19 9.16 6.82; H13 11.00 7.93 6.35; H14 12.66 7.99 8.93; H15 12.56 6.66 7.76; H16 10.24 6.21 8.36; H17 10.89 6.67 9.95"}, {"state": "HCl", "formula": "HCl", "bonded_neighbours_Å": {"H1": "Cl2 1.28"}, "bader_charges_e": {"H1": 0.29, "Cl2": -0.29}}, {"state": "H₂O", "formula": "H₂O", "bonded_neighbours_Å": {"H1": "O2 0.96"}, "bader_charges_e": {"H1": 0.57, "O2": -1.14}}]}, "run_times": ["r²SCAN+rVV10 relaxation in our DFT code, with the learned potential PET-MAD choosing the steps, 24 runs (120 to 139 atoms): 65 to 783 s each on 16 vCPUs (AMD EPYC, Intel Xeon, Intel Xeon 6975P-C).", "r²SCAN+rVV10 single point in our DFT code, with a search for lower electronic states, 24 runs (120 to 139 atoms): 119 to 333 s each on 16 vCPUs (AMD EPYC, AMD EPYC 9755, Intel Xeon).", "search for low forms with the learned potential PET-MAD and D3(BJ), 23 runs (122 to 150 atoms): 953 to 6,255 s each on 16 vCPUs (AMD EPYC, Intel Xeon).", "search for low forms with the learned potential PET-MAD and D3(BJ) (120 atoms): 2,345 s on 32 vCPUs (AMD EPYC).", "rev-vdW-DF2 single point in our DFT code, with a search for lower electronic states, 5 runs (120 to 139 atoms): 70 to 160 s each on 16 vCPUs (AMD EPYC, Intel Xeon).", "RPBE single point in our DFT code, with a search for lower electronic states, 5 runs (120 to 139 atoms): 57 to 105 s each on 16 vCPUs (AMD EPYC, Intel Xeon).", "HSE06-D3(BJ) single point in our DFT code, with a search for lower electronic states, 3 runs (120 to 122 atoms): 18 to 21 s each on one H200.", "ωB97M-V single point in our DFT code, with a search for lower electronic states, 2 runs (120 to 122 atoms): 44 to 51 s each on one H200.", "HSE06-D3(BJ) single point in our DFT code, with a search for lower electronic states, 2 runs (126 to 139 atoms): 24 to 26 s each on one H100.", "ωB97M-V single point in our DFT code, with a search for lower electronic states, 3 runs (122 to 139 atoms): 58 to 62 s each on one H100.", "search for a molecule's low forms with the learned potential OrbMol-v2, 4 runs (2 to 17 atoms): 8 to 38 s each on 8 vCPUs (AMD EPYC, Intel Xeon).", "r²SCAN+rVV10 relaxation of a molecule in our DFT code, with the learned potential OrbMol-v2 choosing the steps, 4 runs (2 to 17 atoms): 13 to 58 s each on 16 vCPUs (AMD EPYC, Intel Xeon).", "r²SCAN+rVV10 single point of a molecule in our DFT code, with a search for lower electronic states, 3 runs (2 to 13 atoms): 32 to 41 s each on 8 vCPUs (AMD EPYC).", "rev-vdW-DF2 single point of a molecule in our DFT code, with a search for lower electronic states, 3 runs (2 to 13 atoms): 18 to 26 s each on 8 vCPUs (AMD EPYC).", "RPBE single point of a molecule in our DFT code, with a search for lower electronic states, 3 runs (2 to 13 atoms): 9 to 13 s each on 8 vCPUs (AMD EPYC).", "HSE06-D3(BJ) single point of a molecule in our DFT code, with a search for lower electronic states, 3 runs (2 to 13 atoms): 17 to 38 s each on 8 vCPUs (AMD EPYC).", "a run of our DFT code that needed more memory (13 atoms): 41 s on 8 vCPUs (AMD EPYC).", "ωB97M-V single point of a molecule in our DFT code, with a search for lower electronic states (13 atoms): 18 s on one H200.", "r²SCAN+rVV10 single point of a molecule in our DFT code, with a search for lower electronic states (17 atoms): 116 s on 16 vCPUs (AMD EPYC 9755).", "rev-vdW-DF2 single point of a molecule in our DFT code, with a search for lower electronic states (17 atoms): 36 s on 16 vCPUs (AMD EPYC).", "RPBE single point of a molecule in our DFT code, with a search for lower electronic states (17 atoms): 35 s on 16 vCPUs (AMD EPYC 9755).", "HSE06-D3(BJ) single point of a molecule in our DFT code, with a search for lower electronic states (17 atoms): 17 s on one H100.", "ωB97M-V single point of a molecule in our DFT code, with a search for lower electronic states (17 atoms): 21 s on one H100.", "ωB97M-V single point of a molecule in our DFT code, with a search for lower electronic states, 2 runs (2 to 3 atoms): 60 to 66 s each on 8 vCPUs (AMD EPYC).", "r²SCAN+rVV10 single point of the bulk crystal in our DFT code, with a search for lower electronic states (40 atoms): 28 s on 16 vCPUs (AMD EPYC).", "rev-vdW-DF2 single point of the bulk crystal in our DFT code, with a search for lower electronic states (40 atoms): 12 s on 16 vCPUs (AMD EPYC).", "RPBE single point of the bulk crystal in our DFT code, with a search for lower electronic states (40 atoms): 16 s on 16 vCPUs (AMD EPYC).", "HSE06-D3(BJ) single point of the bulk crystal in our DFT code, with a search for lower electronic states (40 atoms): 26 s on one H200.", "ωB97M-V single point of the bulk crystal in our DFT code, with a search for lower electronic states (40 atoms): 66 s on one H200."]}